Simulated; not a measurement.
{"formula": "Te", "space_group": "P3_121", "property": "a dopant's or impurity's charge states, levels and formation energy", "of": {"defect": "interstitial P"}, "series": ["Guests between the atoms in Te (P3_121)", "P between the atoms in different crystals"], "results": {"r²SCAN+rVV10": {"method": {"name": "r²SCAN+rVV10 supercell at one k-point, searched from several starting structures in PBEsol, corrected for its size, and set against HSE06's band edges, with the energies of the states that are stable or nearly so from a larger supercell of 117 atoms at four k-points", "program": "VASP 6.6.1 for the supercells and the alignment of the band edges, and our DFT code for the host's permittivities, gap in HSE06 and competing phases, with our own scripts for the search, the relaxations and the size correction", "known_error": "As it's run here, against 10 measured levels of interstitials (all in Si or Ge), this method was 0.08 eV off on average, or 7% of the gap (18% at worst), where guessing mid-gap is 27% off. Any that it didn't find in the gap (2) count as at its edge. That passed our mark. For impurities of all sorts it missed our pass mark in Ge, since it lacked over a fifth of the levels and it often mistook the change from one guest to another: 29 levels were 24% of the gap off on average, and mostly too high. The tests of the method as it's run here weren't blind: the calculation, and our rules for which values count, were refined after results on those cases had been seen, though nothing was fitted to them. Formation energies were checked only for 8 interstitial 3d metals in Si, and were 0.43 eV (16%) from measured ones on average, and mostly too low.", "formation_energies": "They are VASP's, all lowered by 0.01 eV, which is our DFT code's difference from it on single points at a charge of +1, each with its own elements. That is because VASP's PAW files here are lighter."}, "values": {"host_band_gap_in_HSE06_eV": 0.61, "stable_charges": [3, 1, 0, -1], "further_charges_may_be_stable": true, "transition_levels": [{"charges": "+3/+1", "above_valence_band_eV": 0.1, "below_conduction_band_eV": 0.51}, {"charges": "+1/0", "above_valence_band_eV": 0.35, "below_conduction_band_eV": 0.26}, {"charges": "0/-1", "above_valence_band_eV": 0.4, "below_conduction_band_eV": 0.21}], "formation_energy_with_fermi_level_at_valence_band_top_eV": {"+3": 1.6, "+2": 1.75, "+1": 1.8, "0": 2.15, "-1": 2.56}, "formation_energy_with_fermi_level_in_mid_gap_eV": 2.1, "growth_for_these_energies": {"favours_the_defect": "most", "chemical_potentials_from_elements_at_0_K_eV": {"P": 0.0}, "in_equilibrium_with": ["elemental P"]}, "unpaired_electrons": {"+3": 0, "+1": 0, "0": 1, "-1": 0}}, "bader_charges": {"method": "Bader's partition of r²SCAN+rVV10's density in our DFT code, on VASP's structures and spins, in units of e. They are usually much smaller than formal charges.", "by_the_cell's_charge": {"+3": {"guest": -0.1, "nearest_neighbours": [{"element": "Te", "count": 4, "mean_charge": 0.09, "in_the_perfect_crystal": 0.0}]}, "+1": {"guest": -0.22, "nearest_neighbours": [{"element": "Te", "count": 3, "mean_charge": 0.09, "in_the_perfect_crystal": -0.01}]}, "0": {"guest": -0.25, "nearest_neighbours": [{"element": "Te", "count": 3, "mean_charge": 0.05, "in_the_perfect_crystal": 0.0}]}, "−1": {"guest": -0.29, "nearest_neighbours": [{"element": "Te", "count": 3, "mean_charge": 0.04, "in_the_perfect_crystal": 0.0}]}}}, "second_code": {"method": "Our DFT code repeated the stable states in r²SCAN+rVV10 as single points on VASP's structures and spins, with its own PAW files and its own energies of the elements. It then searched each for a lower electronic state, with the spin free and the atoms held. The structures, the band edges, any change in a larger supercell and any hydrogen-like estimate are taken from the first calculation, so those aren't checked.", "levels_above_valence_band": {"(+3/+1)": {"VASP_eV": 0.1, "dft_eV": 0.1, "difference_as_percent_of_the_gap": 0.2}, "(+1/0)": {"VASP_eV": 0.35, "dft_eV": 0.37, "difference_as_percent_of_the_gap": 2.5}, "(0/−1)": {"VASP_eV": 0.4, "dft_eV": 0.41, "difference_as_percent_of_the_gap": 2.0}}, "formation_energy_from_the_elements_in_mid_gap": {"VASP_eV": 2.11, "dft_eV": 2.1, "difference_as_percent": -0.4}, "search_by_charge": {"+3": "It found no state more than 0.05 eV lower.", "+1": "It found no state more than 0.05 eV lower.", "0": "It found no state more than 0.05 eV lower.", "−1": "It found no state more than 0.05 eV lower."}}}, "HSE06": {"method": {"name": "HSE06 supercell at one k-point, with the atoms relaxed from where r²SCAN+rVV10 left them after a search in PBEsol, and corrected for its size, with r²SCAN+rVV10's changes of energy in a larger supercell of 117 atoms at four k-points", "program": "Our DFT code, after the semilocal runs in VASP 6.6.1, with our own scripts for the search, the relaxations and the size correction", "known_error": "As it's run here, against 9 measured levels of interstitials (all in Si or Ge), this method was 0.13 eV off on average, or 12% of the gap (28% at worst), where guessing mid-gap is 26% off. Any that it didn't find in the gap (2) count as at its edge. That missed our pass mark, since it lacked over a fifth of the levels. It gave no value for 1 more. For impurities of all sorts it missed our pass mark in Ge, since it lacked over a fifth of the levels and it often mistook the change from one guest to another: 30 levels were 24% of the gap off on average, and mostly too high. The tests of the method as it's run here weren't blind: the calculation, and our rules for which values count, were refined after results on those cases had been seen, though nothing was fitted to them."}, "values": {"host_band_gap_eV": 0.61, "stable_charges": [3, 1, 0, -1], "further_charges_may_be_stable": true, "transition_levels": [{"charges": "+3/+1", "above_valence_band_eV": 0.01, "below_conduction_band_eV": 0.61}, {"charges": "+1/0", "above_valence_band_eV": 0.36, "below_conduction_band_eV": 0.25}, {"charges": "0/-1", "above_valence_band_eV": 0.36, "below_conduction_band_eV": 0.25}], "capture_of_a_carrier": {"check_of_the_relaxation_energy": {"method": "r²SCAN+rVV10 in VASP, on its own structures, corrected for each cell's size", "in_the_first_supercell_at_one_k_point_eV": 0.21, "in_117_atoms_with_four_k_points_eV": 0.15, "note": "If the defect's level is nearly degenerate, those four can hide a real Jahn–Teller distortion, and that cell's value may itself be too low."}, "doubt": "In r²SCAN+rVV10 a larger supercell with four k-points makes the relaxation energy 29% lower. If the defect's level is nearly degenerate, those four can hide a real Jahn–Teller distortion, and that cell's value may itself be too low. Neither cell's value is known to be right. This capture's own is the first cell's, so it and the distance, Huang–Rhys factor, barrier and emission that go with it can't be trusted. The zero-phonon line doesn't depend on it.", "charge_before": 0, "captures": "hole", "zero_phonon_line_eV": 0.36, "relaxation_energy_eV": 0.33, "mean_phonon_energy_meV": 8, "huang_rhys_factor": null, "classical_barrier_to_nonradiative_capture_eV": null, "emission_peak_if_radiative_eV": null, "emission_width_at_300_K_eV": null}}}, "DD-RSH-CAM": {"method": {"name": "DD-RSH-CAM supercell at one k-point, with the atoms relaxed from where r²SCAN+rVV10 left them after a search in PBEsol, and corrected for its size, with r²SCAN+rVV10's changes of energy in a larger supercell of 117 atoms at four k-points", "program": "Our DFT code, after the semilocal runs in VASP 6.6.1, with our own scripts for the search, the relaxations and the size correction", "known_error": "As it's run here, against 9 measured levels of interstitials (all in Si or Ge), this method was 0.23 eV off on average, or 20% of the gap (54% at worst), and mostly too high, where guessing mid-gap is 26% off. Any that it didn't find in the gap (2) count as at its edge. That missed our pass mark, since it lacked over a fifth of the levels. It gave no value for 1 more. For impurities of all sorts it missed our pass mark in Ge, since it lacked over a fifth of the levels and it often mistook the change from one guest to another: 30 levels were 23% of the gap off on average, and mostly too high. The tests of the method as it's run here weren't blind: the calculation, and our rules for which values count, were refined after results on those cases had been seen, though nothing was fitted to them."}, "values": {"host_band_gap_eV": 0.41, "stable_charges": [1, -1], "further_charges_may_be_stable": true, "transition_levels": [{"charges": "+1/-1", "above_valence_band_eV": 0.25, "below_conduction_band_eV": 0.17}]}}}, "formation_energy_from_the_elements_in_mid_gap": {"about": "The guest comes from its element at 0 K, and any atom that it replaces returns to its own, so no compound limits their chemical potentials. The Fermi level is in the middle of HSE06's gap, and each method has its own lowest charge there. The elements have r²SCAN's structures and magnetic orders in each method, but for weak moments and moves worth under 0.05 eV, and any change that r²SCAN found in a larger supercell is added in each. Unless it's noted otherwise, the r²SCAN and rev-vdW-DF2 values are VASP's, shifted by our DFT code's difference from it on single points in r²SCAN. The HSE06 value comes from the same code and supercells as its levels, with no dispersion forces. The rev-vdW-DF2 value comes from single points in VASP on r²SCAN's structures and spins, at each charge within 0.5 eV of the lowest in r²SCAN. HSE06's and rev-vdW-DF2's formation energies haven't been checked against measurements.", "r²SCAN+rVV10": {"program": "VASP, shifted towards our DFT code", "charge": 1, "energy_eV": 2.1}, "HSE06": {"program": "our DFT code", "charge": 1, "energy_eV": 2.28, "by_charge_with_fermi_level_at_valence_band_top_eV": {"+3": 1.97, "+1": 1.98, "0": 2.34, "−1": 2.69}}, "rev-vdW-DF2": {"program": "VASP, shifted towards our DFT code", "charge": 1, "energy_eV": 1.8}, "agreement": {"on_the_sign": "they agree", "spread_eV": 0.48, "spread_as_percent_of_the_mean_size": 23}}, "explaining_quantities": {"about": "These are for the first supercell, and the charges that came out stable, except those whose energy is only an estimate. Each functional relaxes from the last one's structure, and stops once it's predicted to gain under 8 meV more (16 in r²SCAN, after its first step), so distances may be a few hundredths of an Å off its own minimum, or still the last one's. One k-point can split bonds that should be equal, by as much as 6% for a soft centre in a narrow gap, and so a splitting of that size doesn't show a real distortion. A guest's move off its site may be false too. Orbitals are Kohn–Sham ones at the supercell's one k-point, which misses the band edges, and count from that functional's own valence-band top with no correction for the cell's charge, so they aren't transition levels. The nearest atoms needn't all be bonded.", "host_band_edges_on_r²SCAN+rVV10's_structure_with_the_mean_potentials_aligned": {"r²SCAN+rVV10": {"valence_band_top_eV": 0.0, "conduction_band_bottom_eV": 0.29}, "HSE06": {"valence_band_top_eV": -0.22, "conduction_band_bottom_eV": 0.39}}, "host_static_permittivity_in_r²SCAN_principal_values": [36.9, 36.9, 52.2], "r²SCAN+rVV10": {"moments_and_shares": "within VASP's atomic spheres", "by_charge": {"+3": {"nearest_atoms_Å": {"Te": [2.47, 2.6, 2.74, 2.9]}, "largest_move_of_a_host_atom_Å": 0.75, "the_cell's_moment_μB": 0, "highest_filled_orbital": {"eV": -0.3, "percent_on_the_guest": 0}, "lowest_empty_orbital": {"eV": 0.22, "percent_on_the_guest": 15}}, "+1": {"nearest_atoms_Å": {"Te": [2.44, 2.53, 2.62, 3.12]}, "largest_move_of_a_host_atom_Å": 1.08, "the_cell's_moment_μB": 0, "highest_filled_orbital": {"eV": -0.27, "percent_on_the_guest": 2}, "lowest_empty_orbital": {"eV": 0.37, "percent_on_the_guest": 8}}, "0": {"nearest_atoms_Å": {"Te": [2.43, 2.5, 2.9, 3.03]}, "largest_move_of_a_host_atom_Å": 0.99, "the_cell's_moment_μB": 1, "moment_on_the_guest_μB": 0.15, "highest_filled_orbital": {"eV": -0.01, "percent_on_the_guest": 13}, "lowest_empty_orbital": {"eV": 0.24, "percent_on_the_guest": 14}}, "-1": {"nearest_atoms_Å": {"Te": [2.43, 2.49, 2.73, 3.26]}, "largest_move_of_a_host_atom_Å": 0.93, "the_cell's_moment_μB": 0, "highest_filled_orbital": {"eV": -0.05, "percent_on_the_guest": 10}, "lowest_empty_orbital": {"eV": 0.63, "percent_on_the_guest": 1}}}}, "HSE06": {"moments_and_shares": "Hirshfeld's and Voronoi's, in our DFT code", "by_charge": {"+3": {"nearest_atoms_Å": {"Te": [2.46, 2.57, 2.71, 2.92]}, "largest_move_of_a_host_atom_Å": 0.74, "the_cell's_moment_μB": 0, "highest_filled_orbital": {"eV": -0.32, "percent_on_the_guest": 0}, "lowest_empty_orbital": {"eV": 0.52, "percent_on_the_guest": 17}}, "+1": {"nearest_atoms_Å": {"Te": [2.44, 2.5, 2.57, 3.16]}, "largest_move_of_a_host_atom_Å": 1.13, "the_cell's_moment_μB": 0, "highest_filled_orbital": {"eV": -0.25, "percent_on_the_guest": 3}, "lowest_empty_orbital": {"eV": 0.77, "percent_on_the_guest": 11}}, "0": {"nearest_atoms_Å": {"Te": [2.41, 2.46, 2.95, 3.12]}, "largest_move_of_a_host_atom_Å": 1.01, "the_cell's_moment_μB": 1, "moment_on_the_guest_μB": 0.32, "highest_filled_orbital": {"eV": -0.01}, "lowest_empty_orbital": {"eV": 0.58, "percent_on_the_guest": 22}}, "-1": {"nearest_atoms_Å": {"Te": [2.42, 2.46, 2.69, 3.35]}, "largest_move_of_a_host_atom_Å": 0.96, "the_cell's_moment_μB": 0, "highest_filled_orbital": {"eV": 0.0, "percent_on_the_guest": 13}, "lowest_empty_orbital": {"eV": 1.13, "percent_on_the_guest": 0}}}}, "DD-RSH-CAM": {"moments_and_shares": "Hirshfeld's and Voronoi's, in our DFT code", "by_charge": {"+1": {"nearest_atoms_Å": {"Te": [2.45, 2.52, 2.6, 3.13]}, "largest_move_of_a_host_atom_Å": 1.11, "the_cell's_moment_μB": 0, "highest_filled_orbital": {"eV": -0.26, "percent_on_the_guest": 3}, "lowest_empty_orbital": {"eV": 0.55, "percent_on_the_guest": 10}}, "-1": {"nearest_atoms_Å": {"Te": [2.43, 2.48, 2.73, 3.29]}, "largest_move_of_a_host_atom_Å": 0.95, "the_cell's_moment_μB": 0, "highest_filled_orbital": {"eV": -0.03, "percent_on_the_guest": 12}, "lowest_empty_orbital": {"eV": 0.82, "percent_on_the_guest": 1}}}}}, "structure": {"host": {"relaxed_in": "r²SCAN+rVV10", "relaxed_by": "our DFT code", "cell": {"a": 4.472, "c": 5.946}, "sites": [["Te", "3a", 0.2642, 0, "1/3"]], "starting_structure": "a measured one from the Crystallography Open Database"}, "defect_in_r²SCAN+rVV10": {"supercell_vectors_Å": [[-13.417, 0.0, 0.0], [-6.708, -11.619, 0.0], [-6.708, 3.873, 11.891]], "the_16_nearest_atoms_from_the_guest_by_charge_Å": {"+3": [["Te", 2.17, 1.07, -0.52], ["Te", 0.83, -1.91, 1.55], ["Te", -0.82, -1.14, -2.35], ["Te", -1.42, 1.9, 1.66], ["Te", -3.25, 0.87, -0.35], ["Te", -1.02, -3.37, -0.42], ["Te", -0.92, -0.89, 3.68], ["Te", -3.53, -1.97, 1.62], ["Te", 1.51, 3.24, -2.56], ["Te", 3.57, 2.14, 1.91], ["Te", 3.89, -1.06, -2.4], ["Te", -0.78, 4.72, -0.36], ["Te", -1.28, 1.94, -4.28], ["Te", 3.78, -3.07, -0.33], ["Te", -3.06, 3.0, -2.36], ["Te", 1.1, -2.03, -4.34]], "+1": [["Te", -0.07, 2.19, 1.08], ["Te", -2.04, -0.1, -1.48], ["Te", 2.28, 0.21, -1.26], ["Te", 0.26, -1.75, 2.57], ["Te", 2.06, -2.84, 0.65], ["Te", -2.54, -2.72, 0.63], ["Te", 0.21, -1.71, -3.39], ["Te", 0.19, -3.83, -1.34], ["Te", -2.35, 2.47, 2.75], ["Te", -1.97, 2.18, -3.3], ["Te", 0.19, 4.23, -1.37], ["Te", 2.78, 2.32, 2.83], ["Te", 4.35, 1.29, 0.86], ["Te", 2.4, 2.36, -3.39], ["Te", -4.74, 1.21, 0.62], ["Te", -2.06, 0.26, 4.59]], "0": [["Te", 0.02, 2.21, 1.0], ["Te", -2.03, -0.1, -1.45], ["Te", 0.32, -1.62, 2.39], ["Te", 2.67, 0.33, -1.41], ["Te", 2.21, -2.68, 0.54], ["Te", -2.44, -2.71, 0.53], ["Te", 0.37, -1.55, -3.45], ["Te", 0.37, -3.68, -1.44], ["Te", -2.22, 2.59, 2.68], ["Te", -1.84, 2.18, -3.33], ["Te", 0.31, 4.24, -1.47], ["Te", 2.98, 2.41, 2.66], ["Te", -4.55, 1.33, 0.56], ["Te", 4.58, 1.37, 0.65], ["Te", -1.93, 0.37, 4.5], ["Te", 2.69, 2.39, -3.43]], "-1": [["Te", 0.03, 2.21, 1.01], ["Te", -2.09, -0.17, -1.34], ["Te", 0.22, -1.47, 2.29], ["Te", 2.9, 0.51, -1.41], ["Te", 2.21, -2.61, 0.56], ["Te", -2.42, -2.75, 0.58], ["Te", 0.41, -1.44, -3.41], ["Te", 0.42, -3.61, -1.43], ["Te", -1.82, 2.13, -3.26], ["Te", -2.16, 2.67, 2.74], ["Te", 0.29, 4.2, -1.45], ["Te", -4.46, 1.38, 0.63], ["Te", 3.07, 2.47, 2.65], ["Te", -1.91, 0.43, 4.53], ["Te", 4.73, 1.45, 0.64], ["Te", -4.1, -1.56, 2.55]]}}}, "notes": {"on all the methods": ["Charges from +3 to −3 were calculated, in a supercell of 54 atoms whose images lie 13.4 Å apart. There, at one mean-value k-point, away from Γ, VASP relaxed 83 defect structures with PBEsol, and then, with r²SCAN+rVV10, the best at each charge that the defect held. A relaxation stops, often at its first step in the second functional, once it is predicted to gain under 4 meV more in the first or 8 meV in the second (16 after its first step), and that gain is counted. One that runs out of steps may have up to 50 meV left. The size correction (after Kumagai and Oba) uses a static permittivity of 37 to 52 by axis. Across a direct gap of only 0.37 eV that permittivity may be too large, and so the correction too small. It may also be unconverged. Of the structures in PBEsol, 60 began from random places, at charges of +3, +2, +1, 0 and −1, and two of these came to no usable end. Where PBEsol left other forms near the best there, the lowest few were relaxed in r²SCAN+rVV10 too. Last, four in PBEsol began from the best structure of a nearby charge. That stage found no clearly lower state that is counted. Since the first supercell's size can decide between close structures, four more of them, at charges of +3, +1, 0 and −1, were relaxed in r²SCAN+rVV10 in a larger one too. No clearly lower state came of that.", "Only its likeliest places and some random ones were calculated, so a lower one may have been missed.", "A guest that takes a host atom's site, and leaves that atom between the others, can count as this defect too, but the search often misses such forms. The values aren't compared with those of the two as separate defects, which may cost less.", "Only the nearest neighbours are listed, so longer bonds may be left out.", "Every value leaves out spin–orbit coupling, which in r²SCAN+rVV10 narrows the host's gap by 0.18 eV (56%).", "The host was relaxed with its symmetry kept. On a coarser k-mesh that both codes took, VASP's gap with the supercell's PAW files differs from our DFT code's in HSE06 by −0.056 eV (−9.1%), and in DD-RSH-CAM by −0.037 eV (−9.0%). The conduction-band bottom is set by our DFT code's gap, so depths below it from VASP's cells would change by as much against VASP's own.", "DD-RSH-CAM's share of exact exchange comes from the electronic permittivity in r²SCAN, and wasn't made self-consistent. Fitted to the screening in the random-phase approximation on r²SCAN's bands, its inverse range is 1.17 Å⁻¹.", "Spin–orbit coupling closes the host's gap in r²SCAN, or nearly does, and may invert its bands, so that gap's change may understate how far the edges move.", "The search can still miss a lower structure. In 91 settled defects of a random sample, twelve further random starting structures at each charge that they held lowered the least energy at some Fermi level by over 0.1 eV in 11, in r²SCAN's first supercell. The median of those falls was 0.4 eV (17% of the gap), and the largest 1.9 eV. Counting unstable charges too, 27 of 424 states fell by over 0.1 eV. This record's values include no such further random structures.", "To scale any error here, 0.1 eV is 16% of this crystal's gap in HSE06. The tests and other runs of ours that the methods' notes cite mostly used earlier builds of the programs."], "on r²SCAN+rVV10": ["Aligned by the mean electrostatic potential, HSE06's valence-band top lies 0.22 eV below r²SCAN+rVV10's, and its conduction-band bottom 0.10 eV above r²SCAN+rVV10's, whose gap is 0.29 eV with the supercell's settings. Unless it is said below, a deep level stays put while those edges move, so its depth changes by that edge's shift.", "With r²SCAN+rVV10, VASP also relaxed the states that are stable or nearly so in a larger supercell, of 117 atoms whose images lie 17.2 Å apart, and corrected them likewise. That changed their energies by −0.03 eV at +3, −0.07 eV at +2, +0.16 eV at +1, +0.14 eV at 0 and +0.21 eV at −1. In that cell they and the perfect crystal were last relaxed with four k-points in place of one, which by itself changed their energies by up to 0.04 eV. The results include those changes, while the structures and the relaxation that follows a capture are the first cell's. Any other charge takes the change of the nearest one that was repeated. Counting from the valence-band top, the first cell alone gave (+3/+1) at 0.01 eV; (+1/−1) at 0.35 eV. A still larger cell might move the formation energy by up to as much again, either way.", "The level (+3/+1) takes more than one electron at once, but there the charge +2 lies 0.05 eV higher, so near that a negative U isn't shown.", "At a charge of −1, it has 3 Te at 2.43 to 2.73 Å, and one Te atom has moved 0.9 Å away from it. At a charge of 0, with one unpaired electron and 42% of the atoms' spin on one P and one Te, it has 3 Te at 2.43 to 2.90 Å, and one Te atom has moved 1.0 Å away from it. At a charge of +1, it has 3 Te at 2.44 to 2.62 Å, and one Te atom has moved 1.1 Å away from it. At a charge of +3, it has 4 Te at 2.47 to 2.90 Å, and one Te atom has moved 0.7 Å away from it.", "At a charge of 0 the defect can capture a hole from the valence-band top, which frees 0.36 eV. The atoms then move, by 6.7 amu^½ Å in mass-weighted distance, and give 0.21 eV to phonons. By the forces that set off that motion, the phonons' mean energy is 8 meV. Any error in HSE06's gap passes into these energies. In our tests of an earlier version of this method in GaN, emission peaks were 0.15 to 0.9 eV too low, or 4 to 26% of its gap. In r²SCAN+rVV10 a larger supercell with four k-points makes the relaxation energy 29% lower. If the defect's level is nearly degenerate, those four can hide a real Jahn–Teller distortion, and that cell's value may itself be too low. Neither cell's value is known to be right. This capture's own is the first cell's, so it and the distance, Huang–Rhys factor, barrier and emission that go with it can't be trusted. The zero-phonon line doesn't depend on it.", "That near the valence-band top, and at so high a charge, (+3/+1) may not lie in the gap at all, given the error of the correction for the cell's size. The search stops at a charge of +3, though the defect may have more electrons to lose. So a level may be missing, and the formation energy too high where the Fermi level is low.", "The level (+3/+1) lies inside r²SCAN's own valence band, and would leave the gap if it moved with that edge to HSE06's. The charge 0 is stable by only 0.02 eV, which is within this method's error, so it may not be stable at all.", "The chemical potentials rest on energies at 0 K in r²SCAN+rVV10, by our DFT code, of the elements, the host and any competing phases, each relaxed within its symmetry and searched for lower magnetic states in small cells. Those phases were picked from lists of known and predicted crystals by earlier calculations and learned potentials' estimates, so one may have been missed. Unmeasured cells that seem to be only the host with a little of the guest weren't counted."], "on HSE06": ["Our DFT code then relaxed the perfect cell and five of the defect's structures in HSE06, on the same lattice but without dispersion forces. The perfect cell's atoms moved by up to 0.03 Å, which gained 0.22 eV, and the defect's structures were given the same moves beforehand. The valence-band top and the gap of 0.61 eV are HSE06's by our DFT code for the crystal's own cell, whose atoms were relaxed likewise, but on a k-mesh and with its symmetry kept. That hardly changed the gap.", "At each structure's end our DFT code searched for a lower electronic state, with the net spin free. The atoms were held in that search, so it can miss a state that is lower only once they have moved. For the states that count it found none more than 0.03 eV lower.", "With r²SCAN+rVV10, VASP also relaxed the states that are stable or nearly so in a larger supercell, of 117 atoms whose images lie 17.2 Å apart, and corrected them likewise. That changed their energies by −0.03 eV at +3, −0.07 eV at +2, +0.16 eV at +1, +0.14 eV at 0 and +0.21 eV at −1. In that cell they and the perfect crystal were last relaxed with four k-points in place of one, which by itself changed their energies by up to 0.04 eV. HSE06 wasn't run in that cell, and its energies at those charges are given the same changes. Any other charge takes the change of the nearest one that was repeated.", "As the Fermi level rises through the gap, the defect's charge goes from +3 to +1, then 0, then −1. (+3/+1) lies 0.01 eV above the valence-band top and 0.61 eV below the conduction-band bottom. It takes more than one electron at once, but there the charge +2 lies 0.04 eV higher, so near that a negative U isn't shown. (+1/0) lies 0.36 eV above the valence-band top and 0.25 eV below the conduction-band bottom. (0/−1) lies 0.36 eV above the valence-band top and 0.25 eV below the conduction-band bottom.", "Counting from the valence-band top, the study from r²SCAN+rVV10's energies, in the same gap, has (+3/+1) at 0.10 eV; (+1/0) at 0.36 eV; (0/−1) at 0.40 eV.", "At a charge of −1, it has 3 Te at 2.42 to 2.69 Å, and one Te atom has moved 1.0 Å away from it. At a charge of 0, with one unpaired electron and 46% of the atoms' spin on one P and one Te, it has 2 Te at 2.41 to 2.46 Å, and one Te atom has moved 1.0 Å away from it. At a charge of +1, it has 3 Te at 2.44 to 2.57 Å, and one Te atom has moved 1.1 Å away from it. At a charge of +3, it has 4 Te at 2.46 to 2.92 Å, and one Te atom has moved 0.7 Å away from it.", "The defect's own relaxation in HSE06 gained 0.05 eV at +3, 0.10 eV at +2, 0.06 eV at +1, 0.06 eV at 0 and 0.08 eV at −1.", "At a charge of 0 the defect can capture a hole from the valence-band top, which frees 0.36 eV. The atoms then move, by 7.8 amu^½ Å in mass-weighted distance, and give 0.33 eV to phonons. Of that relaxation, 0.02 eV is the correction for the cell's size. The motion and its forces are only those within the cell. By the forces that set off that motion, the phonons' mean energy is 8 meV. Any error in HSE06's gap passes into these energies. This hybrid's light, as it's calculated here, wasn't checked against measurement. In r²SCAN+rVV10 a larger supercell with four k-points makes the relaxation energy 29% lower. If the defect's level is nearly degenerate, those four can hide a real Jahn–Teller distortion, and that cell's value may itself be too low. Neither cell's value is known to be right. This capture's own is the first cell's, so it and the distance, Huang–Rhys factor, barrier and emission that go with it can't be trusted. The zero-phonon line doesn't depend on it.", "That near the valence-band top, and at so high a charge, (+3/+1) may not lie in the gap at all, given the error of the correction for the cell's size. The search stops at a charge of +3, though the defect may have more electrons to lose. So a level may be missing where the Fermi level is low.", "The charge 0 is stable by only 0.01 eV, which is within this method's error, so it may not be stable at all."], "on DD-RSH-CAM": ["Our DFT code then relaxed the perfect cell and five of the defect's structures in DD-RSH-CAM, on the same lattice but without dispersion forces. The perfect cell's atoms moved by up to 0.01 Å, which gained 0.02 eV, and the defect's structures were given the same moves beforehand. The valence-band top and the gap of 0.41 eV are DD-RSH-CAM's by our DFT code for the crystal's own cell, whose atoms were relaxed likewise, but on a k-mesh and with its symmetry kept. That hardly changed the gap. DD-RSH-CAM's share of exact exchange falls from 100% at short range to 3% at long range, which is the inverse of the crystal's electronic permittivity, and is half way between at 0.4 Å.", "At each structure's end our DFT code searched for a lower electronic state, with the net spin free. The atoms were held in that search, so it can miss a state that is lower only once they have moved. For the states that count it found none more than 0.03 eV lower.", "With r²SCAN+rVV10, VASP also relaxed the states that are stable or nearly so in a larger supercell, of 117 atoms whose images lie 17.2 Å apart, and corrected them likewise. That changed their energies by −0.03 eV at +3, −0.07 eV at +2, +0.16 eV at +1, +0.14 eV at 0 and +0.21 eV at −1. In that cell they and the perfect crystal were last relaxed with four k-points in place of one, which by itself changed their energies by up to 0.04 eV. DD-RSH-CAM wasn't run in that cell, and its energies at those charges are given the same changes. Any other charge takes the change of the nearest one that was repeated.", "As the Fermi level rises through the gap, the defect's charge goes from +1 to −1. (+1/−1) lies 0.25 eV above the valence-band top and 0.17 eV below the conduction-band bottom. It takes more than one electron at once, but there the charge 0 lies 0.00 eV higher, so near that a negative U isn't shown.", "Counting from the valence-band top, the study from r²SCAN+rVV10's energies, in HSE06's gap of 0.6 eV, has (+3/+1) at 0.10 eV; (+1/0) at 0.36 eV; (0/−1) at 0.40 eV. That puts (+3/+1) 0.51 eV, (+1/0) 0.26 eV and (0/−1) 0.21 eV below HSE06's conduction-band bottom.", "At a charge of −1, it has 3 Te at 2.43 to 2.73 Å, and one Te atom has moved 0.9 Å away from it. At a charge of +1, it has 3 Te at 2.45 to 2.60 Å, and one Te atom has moved 1.1 Å away from it.", "At a charge of +3 it can rearrange, but the best such structure that was found misses being stable by 0.10 eV where it comes nearest: it has 4 Te at 2.47 to 2.90 Å, and one Te atom has moved 0.7 Å away from it.", "The defect's own relaxation in DD-RSH-CAM gained 0.01 eV at +3, 0.05 eV at +2, 0.02 eV at +1, 0.02 eV at 0 and 0.02 eV at −1.", "The following capture's numbers are only for information, and aren't settled, since one of its two states isn't counted as stable. At a charge of −1 the defect can capture a hole from the valence-band top, which frees 0.24 eV. The atoms then move, by 6.4 amu^½ Å in mass-weighted distance, and give 0.14 eV to phonons, so the emission peaks at 0.11 eV. By the forces that set off that motion, the phonons' mean energy is 9 meV, and so the Huang–Rhys factor is 16. That makes the band 0.08 eV wide at half its height in the cold, and 0.20 eV at 300 K. The two states' parabolas cross 0.02 eV up, which is the classical barrier to capture without light. Any error in DD-RSH-CAM's gap passes into these energies. This capture is at the level (0/−1), 0.24 eV above the valence-band top and 0.17 eV below the conduction-band bottom. That isn't among the levels above, since the state at a charge of 0 misses being stable by 0.00 eV where it comes nearest. In that state, with one unpaired electron and 40% of the atoms' spin on one P and one Te, it has 3 Te at 2.43 to 2.91 Å, and one Te atom has moved 1.0 Å away from it."]}, "run_times": ["HSE06 single point, with a search for lower states, in our DFT code, 2 runs (54 to 55 atoms): 120 to 252 s each on 8 vCPUs (AMD EPYC).", "HSE06 relaxation, with a search for lower states, in our DFT code, 6 runs (54 to 55 atoms): 160 to 2,072 s each on 8 vCPUs (AMD EPYC, Intel Xeon).", "HSE06 band edges of the host in our DFT code (3 atoms): 9 s on 16 vCPUs (AMD EPYC).", "HSE06 relaxation of the host's own cell in our DFT code (3 atoms): 12 s on 8 vCPUs (AMD EPYC).", "HSE06 band edges of the host in our DFT code (3 atoms): 63 s on 8 vCPUs (Intel Xeon).", "DD-RSH-CAM single point, with a search for lower states, in our DFT code, 2 runs (54 to 55 atoms): 243 to 362 s each on 8 vCPUs (AMD EPYC).", "DD-RSH-CAM relaxation, with a search for lower states, in our DFT code, 6 runs (54 to 55 atoms): 185 to 2,049 s each on 8 vCPUs (AMD EPYC, Intel Xeon).", "DD-RSH-CAM band edges of the host in our DFT code (3 atoms): 8 s on 16 vCPUs (AMD EPYC).", "DD-RSH-CAM relaxation of the host's own cell in our DFT code (3 atoms): 31 s on 8 vCPUs (Intel Xeon).", "DD-RSH-CAM band edges of the host in our DFT code (3 atoms): 37 s on 8 vCPUs (AMD EPYC).", "HSE06 single point of a reference in our DFT code (4 atoms): 9 s on 8 vCPUs (AMD EPYC).", "r²SCAN+rVV10 single point, with a search for lower states, in our DFT code, 5 runs (54 to 55 atoms): 67 to 142 s each on 8 vCPUs (AMD EPYC, Intel Xeon).", "r²SCAN+rVV10 single point of a reference in our DFT code (4 atoms): 4 s on 8 vCPUs (Intel Xeon)."]}